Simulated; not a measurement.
{"material": "amorphous SiO₂/largely crystalline HfO₂ with an oxide layer of 50% Al and 50% Hg", "family": "dipole layers between amorphous silica and largely crystalline hafnia", "design": {"dopant": "Hg", "codopant": "Al", "share": 50}, "added_cations_1e14_per_cm2": {"Al": 3.63, "Hg": 3.63}, "method": "Learned potentials made this structure. NEP89 quenched the two films, and PET-MAD relaxed them, and then, with every mass set to 25 u, melted the middle of the stack at 5000 K, held it at 3200 K for 4.5 ps, cooled it to 1400 K in 9 ps and then to 100 K, and relaxed it. r²SCAN at 500 eV (PAW, Γ point, dipole correction) then relaxed it for up to 12 steps, towards 0.12 eV/Å. Atoms tagged 0 stayed where the potentials put them, and those tagged 2 moved as one body. The undoped stacks' and crystalline oxides' values were calculated beforehand in the DFT code, with the same PAW files. A threshold shift is the vacuum step of a blank, which is the same stack with a layer of HfO₂, less this stack's.", "check_against_measurements": "This method missed its check: for six elements, differences between mean shifts were 0.32 V off, where 0.25 was allowed and predicting no change gives 0.44. That supports a large change's direction, and not its size. The other quantities are unchecked. Measured with Al alone, in other stacks: +40 mV for each 10¹⁴/cm² (Suarez-Segovia et al., IEEE Electron Device Letters), and +0.12 V for 0.56 nm of its oxide (Zheng et al., IEEE Transactions on Electron Devices, 2022). No measured shift was compared for Hg.", "limits": "There is no silicon channel, gate metal or fixed charge, and the layer was put at the interface by hand. The potentials have no explicit long-range electrostatics. PET-MAD's energies favour large dipoles more than r²SCAN's do, so it probably exaggerates differences between layers. The slab's free faces can set its gap. The melt's height is fixed by an assumed volume for each oxide, which the added thickness mostly repeats.", "note": "This is one small glass. Its step scatters from glass to glass by 0.6 to 1.2 V, depending on the layer, so only the mean of many is a prediction. A state's shares are as the DFT code divides it among the atoms, and another division would give other shares.", "zero_of_the_shifts": "The blank only adds HfO₂ to HfO₂, which should shift nothing, yet its vacuum step lies 0.26 ± 0.05 V from that of the stack with no layer, for an unknown cause. So the zero of these shifts is unsure by about that much, and those from the blank were mostly more negative than the measured ones.", "threshold_shift_of_all_cells_V": {"mean": -0.323, "standard_error": 0.075, "cells": 103, "mean_from_the_stack_with_no_layer": -0.052}, "left_out_of_the_mean_because": "the gap was under 0.2 eV", "r2SCAN": {"vacuum_step_hafnia_less_silica_eV": -1.311, "slab_gap_eV": 0.005, "highest_filled_state_shares": {"O": 0.94, "Si": 0.0, "Hf": 0.03, "Hg": 0.02, "Al": 0.01}, "lowest_empty_state_shares": {"O": 0.95, "Si": 0.0, "Hf": 0.03, "Hg": 0.01, "Al": 0.0}, "threshold_shift_V": -0.692, "largest_force_left_eV_per_angstrom": 0.116, "dopants": {"Al": {"effective_coordination_number": 4.54, "oxygen_bond_angstrom": 1.816, "share_of_its_oxygens_on_Si": 0.53, "share_of_its_oxygens_on_Hf": 0.59}, "Hg": {"effective_coordination_number": 2.3, "oxygen_bond_angstrom": 2.216, "share_of_its_oxygens_on_Si": 0.8, "share_of_its_oxygens_on_Hf": 0.3}}, "Si_O_Si_bridges": 41, "oxygens_on_one_Si": 14, "O_O_bonds": 0}, "structure_from_the_learned_potentials": {"cell_angstrom": [10.5, 10.5, 30.0], "elements": "O O Si O Si Si Si O O O O Si O O O O O O O Si O Si O Si O Si Si O O Si O Si O O O O O Si O O Si O Si Si O O Si O O O O Si Si O O O Si O Si O O O O O O O O Si O Si Si O Hf O O Hf O Hf O O Hf O Hf O O O O O Hf Hf O O Hf O O O O Hf O O Hf O O O O O O O Hf Hf O O O O Hf O Hf O Hf Hf O O Hf Hf Hf O O Hf O O Hf O Hf O O O O Hf O Hf O O O O O Hg Hg O Al O Al O Al O O O O Hg O Al O Hg", "tags": "011100011011011010010101011011011011110001000101111110110001100010011101221111111222212112211211212112111122122121222221122211212222211122112121111111111111111111", "positions_angstrom": [[1.367, 3.552, 9.491], [3.665, 4.033, 10.865], [6.909, 4.803, 10.014], [4.844, 4.402, 13.24], [2.68, 0.043, 7.696], [1.785, 3.06, 7.994], [7.221, 2.867, 6.379], [0.728, 1.37, 14.063], [8.925, 8.844, 11.246], [1.906, 1.447, 7.928], [6.701, 10.162, 12.005], [5.587, 1.816, 15.721], [5.672, 4.278, 9.083], [8.313, 8.374, 16.045], [8.469, 0.39, 16.83], [3.459, 10.0, 9.042], [1.161, 3.9, 13.985], [0.466, 3.497, 7.069], [2.461, 7.602, 9.021], [1.624, 5.188, 14.852], [6.526, 1.433, 5.978], [0.846, 10.251, 14.012], [8.234, 2.994, 7.732], [7.874, 10.056, 10.912], [9.153, 5.465, 7.002], [4.495, 5.071, 11.816], [0.737, 2.635, 13.095], [6.089, 9.77, 7.212], [8.611, 1.032, 10.884], [0.367, 3.989, 16.841], [8.081, 5.749, 9.32], [0.055, 8.897, 11.304], [1.265, 5.027, 11.505], [5.876, 3.805, 6.592], [10.478, 9.68, 15.271], [3.398, 6.257, 12.123], [5.942, 5.519, 11.174], [2.06, 3.75, 10.921], [10.291, 7.312, 8.315], [7.688, 7.738, 7.79], [4.943, 3.433, 7.903], [8.293, 10.415, 14.248], [8.811, 6.591, 8.123], [9.366, 3.856, 6.849], [3.839, 0.305, 6.548], [3.87, 8.59, 11.171], [5.399, 0.698, 6.944], [1.821, 2.479, 11.889], [0.85, 7.519, 11.58], [7.418, 2.285, 12.916], [5.625, 0.81, 14.492], [1.749, 6.377, 12.244], [8.419, 2.452, 11.635], [5.242, 8.067, 9.002], [7.779, 3.612, 10.7], [1.374, 6.435, 13.815], [3.756, 8.474, 9.573], [8.5, 3.417, 5.46], [6.584, 8.789, 8.38], [4.875, 1.166, 17.008], [2.339, 9.667, 14.071], [1.533, 9.385, 7.399], [3.312, 3.668, 7.692], [7.314, 9.8, 9.428], [9.823, 2.923, 12.314], [0.505, 9.265, 9.792], [5.182, 1.82, 8.135], [8.876, 9.857, 15.622], [5.147, 6.582, 17.756], [4.599, 4.503, 14.847], [1.046, 8.33, 8.578], [0.362, 9.916, 12.494], [8.395, 9.641, 23.006], [4.897, 0.577, 24.533], [7.819, 3.371, 18.283], [1.361, 0.06, 18.933], [1.385, 9.142, 20.857], [4.583, 5.465, 19.251], [8.569, 9.625, 20.919], [8.388, 1.726, 20.7], [10.036, 2.728, 20.291], [10.142, 5.509, 22.724], [1.39, 4.39, 23.01], [3.145, 0.253, 22.721], [3.143, 5.5, 22.715], [7.708, 5.84, 17.261], [10.145, 0.258, 22.713], [5.094, 3.792, 17.89], [8.504, 5.604, 19.144], [6.645, 6.976, 24.106], [1.393, 0.575, 24.534], [3.004, 9.397, 18.824], [3.37, 2.574, 17.44], [1.39, 3.017, 24.484], [4.746, 9.604, 20.736], [9.67, 3.154, 16.191], [4.89, 3.019, 24.488], [6.291, 7.832, 16.771], [3.142, 2.975, 22.528], [1.856, 3.513, 16.505], [8.245, 0.076, 19.218], [8.392, 5.829, 24.54], [8.228, 7.331, 19.852], [1.297, 4.138, 20.901], [2.627, 6.473, 19.366], [3.74, 1.493, 19.277], [10.143, 8.232, 22.527], [6.644, 8.23, 22.523], [5.015, 10.307, 18.792], [10.144, 6.979, 24.112], [4.894, 5.827, 24.529], [6.6, 5.051, 19.65], [10.145, 2.982, 22.526], [8.641, 4.234, 20.792], [3.145, 6.974, 24.103], [3.144, 8.226, 22.519], [10.145, 1.725, 24.108], [6.646, 0.258, 22.716], [6.645, 1.723, 24.111], [2.96, 2.765, 20.528], [4.729, 6.788, 20.706], [8.395, 0.575, 24.534], [1.394, 9.64, 23.005], [3.144, 1.724, 24.112], [6.798, 3.061, 20.199], [2.794, 4.003, 18.936], [8.393, 8.271, 24.479], [3.307, 8.134, 20.434], [4.893, 8.268, 24.477], [8.396, 3.017, 24.481], [4.893, 4.386, 23.009], [6.645, 5.505, 22.718], [8.394, 4.392, 23.011], [0.513, 5.466, 16.042], [0.102, 4.235, 18.458], [4.803, 3.73, 20.821], [1.396, 8.269, 24.478], [4.895, 9.64, 23.005], [4.814, 9.152, 17.063], [9.96, 8.173, 20.399], [1.396, 5.828, 24.535], [9.722, 1.566, 18.596], [6.639, 2.978, 22.53], [5.929, 5.017, 15.548], [6.459, 1.21, 19.298], [4.908, 8.33, 12.95], [8.046, 4.196, 14.078], [6.979, 2.618, 16.07], [8.602, 2.164, 17.15], [10.499, 6.34, 19.747], [1.373, 5.249, 19.452], [4.37, 2.945, 15.396], [6.971, 0.618, 13.446], [6.818, 9.287, 18.393], [3.225, 5.304, 15.142], [5.703, 7.926, 14.8], [10.152, 9.447, 18.815], [3.438, 9.453, 15.691], [1.251, 1.526, 20.386], [6.616, 4.327, 17.117], [1.99, 1.048, 17.384], [8.709, 6.494, 15.01]]}, "structure_after_r2SCAN": {"cell_angstrom": [10.5, 10.5, 30.0], "elements": "O O Si O Si Si Si O O O O Si O O O O O O O Si O Si O Si O Si Si O O Si O Si O O O O O Si O O Si O Si Si O O Si O O O O Si Si O O O Si O Si O O O O O O O O Si O Si Si O Hf O O Hf O Hf O O Hf O Hf O O O O O Hf Hf O O Hf O O O O Hf O O Hf O O O O O O O Hf Hf O O O O Hf O Hf O Hf Hf O O Hf Hf Hf O O Hf O O Hf O Hf O O O O Hf O Hf O O O O O Hg Hg O Al O Al O Al O O O O Hg O Al O Hg", "tags": "011100011011011010010101011011011011110001000101111110110001100010011101221111111222212112211211212112111122122121222221122211212222211122112121111111111111111111", "positions_angstrom": [[1.367, 3.552, 9.491], [3.624, 4.083, 10.825], [6.895, 4.812, 10.014], [4.712, 4.314, 13.222], [2.68, 0.043, 7.696], [1.785, 3.06, 7.994], [7.221, 2.867, 6.379], [0.634, 1.4, 14.072], [8.9, 8.812, 11.238], [1.906, 1.447, 7.928], [6.657, 10.112, 11.995], [5.404, 1.703, 15.69], [5.672, 4.278, 9.083], [8.182, 8.343, 16.041], [8.294, 0.34, 16.829], [3.459, 10.0, 9.042], [0.968, 3.938, 13.989], [0.466, 3.497, 7.069], [2.461, 7.602, 9.021], [1.476, 5.209, 14.83], [6.526, 1.433, 5.978], [0.722, 10.28, 14.006], [8.234, 2.994, 7.732], [7.846, 10.026, 10.916], [9.153, 5.465, 7.002], [4.458, 5.068, 11.812], [0.652, 2.653, 13.083], [6.089, 9.77, 7.212], [8.572, 1.004, 10.892], [0.164, 3.934, 16.806], [8.081, 5.749, 9.32], [0.028, 8.921, 11.297], [1.24, 5.079, 11.498], [5.876, 3.805, 6.592], [10.353, 9.686, 15.265], [3.387, 6.271, 12.174], [5.922, 5.508, 11.201], [2.027, 3.788, 10.923], [10.291, 7.312, 8.315], [7.688, 7.738, 7.79], [4.943, 3.433, 7.903], [8.172, 10.396, 14.248], [8.811, 6.591, 8.123], [9.366, 3.856, 6.849], [3.839, 0.305, 6.548], [3.873, 8.586, 11.176], [5.399, 0.698, 6.944], [1.797, 2.545, 11.934], [0.878, 7.59, 11.618], [7.353, 2.26, 12.892], [5.507, 0.735, 14.443], [1.736, 6.412, 12.257], [8.366, 2.43, 11.61], [5.242, 8.067, 9.002], [7.739, 3.604, 10.695], [1.318, 6.474, 13.828], [3.756, 8.474, 9.573], [8.5, 3.417, 5.46], [6.584, 8.789, 8.38], [4.67, 1.017, 16.956], [2.212, 9.684, 14.06], [1.533, 9.385, 7.399], [3.312, 3.668, 7.692], [7.314, 9.8, 9.428], [9.761, 2.919, 12.276], [0.505, 9.265, 9.792], [5.182, 1.82, 8.135], [8.747, 9.83, 15.615], [4.925, 6.522, 17.75], [4.425, 4.389, 14.816], [1.046, 8.33, 8.578], [0.264, 9.98, 12.476], [8.112, 9.511, 22.989], [4.614, 0.447, 24.516], [7.592, 3.318, 18.284], [1.077, -0.018, 18.931], [1.108, 9.042, 20.805], [4.351, 5.323, 19.198], [8.274, 9.509, 20.88], [8.144, 1.623, 20.67], [9.794, 2.641, 20.311], [9.86, 5.379, 22.708], [1.108, 4.26, 22.993], [2.862, 0.123, 22.705], [2.86, 5.371, 22.698], [7.443, 5.782, 17.24], [9.862, 0.128, 22.697], [4.879, 3.711, 17.854], [8.275, 5.485, 19.1], [6.362, 6.847, 24.09], [1.11, 0.445, 24.518], [2.741, 9.314, 18.822], [3.15, 2.455, 17.405], [1.108, 2.887, 24.468], [4.493, 9.466, 20.706], [9.411, 3.173, 16.17], [4.607, 2.889, 24.471], [6.182, 7.742, 16.803], [2.86, 2.845, 22.511], [1.593, 3.286, 16.523], [8.017, 0.02, 19.204], [8.109, 5.699, 24.524], [7.971, 7.266, 19.686], [1.035, 4.031, 20.871], [2.391, 6.372, 19.409], [3.513, 1.414, 19.25], [9.861, 8.102, 22.511], [6.361, 8.1, 22.507], [4.763, 10.222, 18.796], [9.862, 6.849, 24.096], [4.611, 5.698, 24.513], [6.343, 4.979, 19.645], [9.862, 2.852, 22.51], [8.372, 4.133, 20.768], [2.862, 6.844, 24.086], [2.861, 8.097, 22.502], [9.863, 1.595, 24.091], [6.363, 0.128, 22.7], [6.362, 1.593, 24.095], [2.705, 2.674, 20.507], [4.452, 6.668, 20.695], [8.113, 0.446, 24.517], [1.111, 9.51, 22.989], [2.862, 1.594, 24.096], [6.546, 2.961, 20.21], [2.555, 3.918, 18.902], [8.111, 8.141, 24.463], [3.007, 8.065, 20.427], [4.61, 8.139, 24.46], [8.113, 2.887, 24.465], [4.611, 4.256, 22.992], [6.362, 5.375, 22.701], [8.112, 4.262, 22.995], [0.434, 5.42, 16.08], [-0.137, 4.198, 18.422], [4.542, 3.642, 20.79], [1.114, 8.139, 24.462], [4.613, 9.51, 22.989], [4.547, 8.964, 17.101], [9.68, 8.092, 20.378], [1.113, 5.698, 24.519], [9.519, 1.518, 18.587], [6.356, 2.849, 22.514], [5.733, 4.927, 15.532], [6.191, 1.127, 19.299], [4.872, 8.341, 12.967], [7.908, 4.199, 13.975], [6.767, 2.524, 16.09], [8.396, 2.12, 17.131], [10.251, 6.256, 19.77], [1.115, 5.15, 19.448], [4.184, 2.828, 15.364], [6.876, 0.604, 13.41], [6.589, 9.226, 18.337], [3.063, 5.178, 15.181], [5.626, 7.915, 14.844], [9.878, 9.381, 18.802], [3.232, 9.322, 15.684], [1.013, 1.437, 20.372], [6.413, 4.217, 17.056], [1.806, 0.878, 17.359], [8.452, 6.534, 14.876]]}, "run_times": ["melt and quench of 2 cells with the learned potential PET-MAD, 64 runs (162 atoms): 2,296 to 6,358 s each on 4 vCPUs (AMD EPYC, Intel Xeon).", "r²SCAN relaxation, 126 runs (162 atoms): 115 to 1,462 s each on 16 vCPUs (AMD EPYC, Intel Xeon).", "HSE06 single point, 4 runs (162 atoms): 617 to 666 s each on 16 vCPUs (AMD EPYC)."]}